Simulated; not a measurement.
{"formula": "CaNb3O6", "space_group": "Immm", "property": "orbital make-up of the electronic states", "method": {"name": "r²SCAN, with Löwdin's projections of the states", "program": "our DFT code", "known_error": "In our tests on 61 crystals, our DFT code and VASP agreed within 0.05 eV on a centre and 1 point on a share nine times in ten, but another choice of orbitals often changes a share by 10 to 60% of itself, and typically moves a centre by 0.1 eV, or by 0.3 for an early metal's d and 0.7 for a metal's p."}, "notes": ["Our DFT code projects the states on free atoms' orbitals, made orthogonal by Löwdin's method, and our own script averages over energy, so counts and shares are approximate.", "A shell's centre is the mean energy of the middle 80% of its filled states, over all its element's atoms, and its marks are the means around their 10% and 90% points. Its count includes its share of the bonds, so a formally empty shell has one too.", "What a shell has below the lowest energy that is counted, as in the 2s bands of N, O and F, is left out, so its count can be short.", "Energies are from the valence-band top, and states are counted down to −12 eV. A shell may have gaps between its marks, so its centre is a mean and needn't be a level. Weight in a distant band can pull a mark far out, and the centre too.", "The shares of the highest filled and the lowest empty state are means over any states that are degenerate with them. Those within 0.3 eV can differ, since a flatter band nearby can outweigh that state.", "The rest of the states lies in shells that aren't named, such as most elements' outer s, or in no orbital, as between the atoms. Most metals' empty p shells aren't projected on, so their neighbours' counts and shares take in part of that weight.", "The empty d shell of Ca is projected on for the shares, and not for the counts.", "The d shell of Ca is wide enough to take in part of the neighbours' states, so its weight in the filled states can be too high.", "The remaining notes are on the crystal's structure and ground state.", "r²SCAN can choose the wrong magnetic order, or give one to a crystal that really has none."], "caution": "The crystal's structure or ground state is in some doubt; see the notes after the results.", "values": {"filled_shells": {"Nb 4d": {"electrons_per_atom": 3.1, "centre_eV": -4.99, "lower_mark_eV": -8.1, "upper_mark_eV": -0.7}, "O 2p": {"electrons_per_atom": 4.9, "centre_eV": -6.0, "lower_mark_eV": -7.9, "upper_mark_eV": -4.3}}, "shares_within_0.3_eV_of_the_valence_band_top_percent": {"Nb 4d": 78, "O 2p": 15, "Ca 3d": 1, "the rest": 5}, "shares_within_0.3_eV_of_the_conduction_band_bottom_percent": {"Nb 4d": 81, "O 2p": 12, "Ca 3d": 2, "the rest": 5}, "shares_of_the_highest_filled_state_percent": {"Nb 4d": 72, "O 2p": 20, "Ca 3d": 1, "the rest": 7}, "shares_of_the_lowest_empty_state_percent": {"Nb 4d": 76, "O 2p": 13, "Ca 3d": 3, "the rest": 8}}, "structure": {"cell": {"a": 6.708, "b": 7.074, "c": 10.276}, "sites": [["Ca", "4e", 0.2474, 0, 0], ["Nb", "4f", 0.3071, 0.5, 0], ["Nb", "8l", 0, 0.2242, 0.2767], ["O", "4i", 0, 0, 0.158], ["O", "4j", 0.5, 0, 0.1594], ["O", "16o", 0.2288, 0.3025, 0.1342]], "relaxed_in": "r²SCAN", "starting_structure": "a calculated one from the Open Quantum Materials Database"}, "ground_state": {"method": "r²SCAN", "program": "our DFT code", "energy_above_hull_meV_per_atom": 12, "magnetic_order": "antiferromagnetic"}, "notes_on_the_results": {"notes": ["The remaining notes are on the crystal's structure and ground state.", "In r²SCAN, a gap as narrow as this crystal's is often half the real one, or less."]}, "run_times": {"this_property": ["Our DFT code, r²SCAN single point with density of states, 2 runs (40 atoms, 48 k-points, 384-point k-mesh for the density of states, spin-polarised): 84 s to 3.0 min each on 16 vCPUs.", "Of these, the runs added for the analysis of the shells used 49 vCPU-minutes.", "Of these, the runs added for the analysis of the band edges used 22 vCPU-minutes."]}}